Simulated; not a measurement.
{"formula": "Ba2IrO3", "space_group": "Immm", "property": "phonon-limited electrical resistivity", "method": {"name": "Harmonic phonons and their coupling to the electrons by linear response in PBEsol, with spin–orbit coupling, and then the Boltzmann equation, whose result our own script scales to the converged plasma energy", "program": "dft", "known_error": "In our tests on 16 heavy metals it gave 0.6 to 1.3 times the measured resistivities, and typically 0.85 times."}, "notes": ["The mesh of phonons stands for a supercell 12 Å wide. The electrons' smearing of 0.4 eV, with which the phonons were calculated, can hide a weak charge-density wave. For the sums over the Fermi surface, the phonons and their coupling were interpolated onto a much denser mesh.", "The resistivity that is given without an axis is the inverse of the conductivity's mean over directions, the mean free path is a mean too, and the plasma energy a root mean square.", "In our tests on 19 superconductors, which were without spin–orbit coupling, λ in PBEsol missed the value inferred from experiment by a factor of 1.4 on average.", "It's in PBEsol since we don't run r²SCAN's linear response with spin–orbit coupling."], "caution": "Some of these results are doubtful; see the notes after them.", "structure": {"cell": {"a": 3.887, "b": 4.021, "c": 13.399}, "sites": [["Ba", "4i", 0, 0, 0.3537], ["Ir", "2a", 0, 0, 0], ["O", "2b", 0, 0.5, 0.5], ["O", "4i", 0, 0, 0.1557]], "relaxed_in": "r²SCAN", "starting_structure": "a calculated one from the Alexandria database"}, "values": {"resistivity_300K_microohm_cm": 16, "resistivity_by_axis_300K_microohm_cm": {"a": 5.4, "b": 460, "c": 2200}, "resistivity_rise_300K_percent_per_K": 0.41, "resistivity_77K_microohm_cm": 2.1, "resistivity_of_8nm_wire_along_best_of_three_axes_300K_microohm_cm": 6.8, "current_weighted_mean_free_path_300K_nm": 18, "drude_lifetime_300K_fs": 37, "electronic_thermal_conductivity_by_wiedemann_franz_300K_W_per_m_K": 46, "plasma_energy_eV": 2.9, "plasma_energy_by_axis_eV": {"a": 5.0, "b": 0.49, "c": 0.21}, "root_mean_square_fermi_speed_1e6_m_per_s": 0.42, "states_of_both_spins_at_fermi_level_per_eV_per_atom": 0.31, "electron_phonon_coupling_lambda": 0.1, "transport_electron_phonon_coupling": 0.13, "phonon_energy_below_which_half_of_the_transport_coupling_lies_meV": 21, "phonon_energy_below_which_half_of_the_resistivity_at_77K_lies_meV": 13}, "ground_state": {"method": "r²SCAN", "program": "dft", "energy_above_hull_meV_per_atom": 63, "magnetic_order": "none"}, "notes_on_the_results": {"notes": ["The values aren't for the structure given, but for the one to which it relaxes again in PBEsol without spin–orbit coupling, where its volume is 3.0% smaller.", "In μΩ cm, the resistivity is 1207 times the transport coupling, λ_tr, over the square of the plasma energy in eV, times 0.86 for how fully 300 K excites the phonons, and times 1.00 for the rest: the current favours the states that scatter least, and the bands change within kT of the Fermi level. The rise with temperature and the value at 77 K are by Ziman's formula, which at 77 K lay 10 to 80% above the full Boltzmann equation in our tests.", "The wire is a square one along a, the best of three directions at right angles, whose walls scatter every electron diffusely. Wires in other directions may differ: in our two tests on cubic metals, they gave up to 7% more in NiAl, and about twice as much in ReO₃.", "The mean free path isn't scaled to the converged plasma energy, and its convergence with the mesh for the Fermi surface wasn't checked. With an eighth of the points on the mesh for the Fermi surface, the resistivity comes out 2% lower, and the wire's differs by 2%. The full mesh's density of states is within 3% of the converged one. The phonons' own mesh wasn't refined. The phonons were calculated directly at none of the wavevectors that would double the primitive cell, so an instability there could be missed.", "The remaining notes are on the crystal's structure and ground state.", "Spin–orbit coupling takes the ground state's density of states at the Fermi level from 0.27 to 0.34 per eV per atom."]}, "run_times": {"this_property": ["PBEsol single point, 2 runs (6 atoms): 2 s (120 k-points) and 7 s (972 k-points) on 4 vCPUs.", "PBEsol relaxation (6 atoms, 392 k-points, 5 steps): 14 s on 4 vCPUs (Intel Xeon 6975P-C).", "PBEsol+SOC DFPT electron–phonon coupling with its ground state, Boltzmann resistivity and Eliashberg equations (6 atoms, 405 k-points, 15-point q-mesh, 7,680-point fine k- and q-mesh): 99 min on 60 vCPUs (Intel Xeon).", "Together these used 99 vCPU-hours."]}}